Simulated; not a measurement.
{"formula": "Au2SiSb", "space_group": "R-3m", "property": "Bader charges", "method": {"name": "r²SCAN, with Bader's analysis of the density", "program": "our DFT code", "known_error": "In our tests on over 100 crystals, our DFT code's and VASP's mean charges of an element differed by 0.01 e in the median, and by about 0.3 e at most, in perchlorates, where our DFT code's match a calculation with all the electrons."}, "notes": ["A Bader charge is not an oxidation state: in a salt it's usually smaller, and in an alloy it also counts how the atoms share the space.", "Our own script averages the atoms' charges, and gives any maximum of the density on a bond between two like atoms of a non-metal or metalloid to those atoms.", "Electrons between the atoms, as in an electride, count as an atom's unless the density has a maximum there.", "The values leave out spin–orbit coupling."], "structure": {"cell": {"a": 3.888, "c": 18.476}, "sites": [["Au", "6c", 0, 0, 0.2646], ["Si", "3a", 0, 0, 0], ["Sb", "3b", 0, 0, 0.5]], "relaxed_in": "r²SCAN", "starting_structure": "a calculated one from the Alexandria database"}, "values": {"mean_charges_e": {"Au": -0.68, "Si": 0.79, "Sb": 0.56}, "mean_basin_volumes_Å3": {"Au": 22.5, "Si": 13.2, "Sb": 22.4}}, "ground_state": {"method": "r²SCAN", "program": "our DFT code", "energy_above_hull_meV_per_atom": 119, "magnetic_order": "none"}, "run_times": {"this_property": ["Our DFT code, r²SCAN single point with Bader charges (4 atoms, 2,916 k-points): 36 s on 4 vCPUs (Intel Xeon)."]}}